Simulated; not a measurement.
{"formula": "C10H6O2S2", "space_group": "P2_1/c", "property": "relaxed structure and formation energy", "method": {"name": "r²SCAN+rVV10", "program": "dft", "known_error": "On molecular and organic crystals with hydrogen in our tests, none with a Hubbard U, it put 14 formation energies 0.1 eV per atom below their measured enthalpies, and made volumes 5% too small, on average. Its competing phases and elements may have used any of our builds. Put on one zero, their energies agreed within 0.13 meV per atom in nine of ten, but about one magnetic run in fifty ended in another state."}, "notes": ["The hull is built from a list of measured and predicted phases of these elements, in the same method. Most of those were relaxed by a learned potential and then loosely by DFT, which in a few left the potential's cell as it was.", "The formation energy leaves out zero-point energy, which matters with so much hydrogen.", "The cohesive energy is relative to free atoms, and not to free molecules.", "An organic compound can lie far above the hull and still keep, since its bonds change only over high barriers.", "The groups are judged by their atoms' distances, and leave out bonds to metals.", "A label such as C1 counts that element's sites, in the structure's order.", "The formation energy is relative to graphite, H₂ molecules, O₂ molecules and orthorhombic S₈.", "Our list of phases has no other structure of this formula, so none was compared.", "In a crystal of molecules, the gap in r²SCAN+rVV10 was typically 35 to 45% narrower than by G₀W₀ in our tests."], "structure": {"cell": {"a": 7.229, "b": 4.679, "c": 13.182, "beta": 97.43}, "sites": [["C", "4e", 0.0796, 0.0452, 0.3485], ["C", "4e", 0.1271, 0.67, 0.9213], ["C", "4e", 0.2276, 0.1192, 0.2979], ["C", "4e", 0.312, 0.7458, 0.4275], ["C", "4e", 0.3955, 0.5315, 0.4985], ["H", "4e", 0.0562, 0.6458, 0.1662], ["H", "4e", 0.0307, 0.7356, 0.468], ["H", "4e", 0.2302, 0.2726, 0.2371], ["O", "4e", 0.3044, 0.0988, 0.0559], ["S", "4e", 0.4251, 0.5653, 0.8408]], "relaxed_in": "r²SCAN+rVV10", "before_relaxation": {"source": "a measured one from the Crystallography Open Database", "space_group": "P2_1/c", "cell": {"a": 7.274, "b": 4.758, "c": 13.719, "beta": 96.94}, "sites": [["C", "4e", 0.0819, 0.0281, 0.3494], ["C", "4e", 0.1308, 0.6801, 0.9232], ["C", "4e", 0.2278, 0.0977, 0.2998], ["C", "4e", 0.3137, 0.7422, 0.4278], ["C", "4e", 0.3962, 0.5345, 0.4988], ["H", "4e", 0.036, 0.607, 0.1636], ["H", "4e", 0.058, 0.749, 0.4656], ["H", "4e", 0.23, 0.219, 0.2484], ["O", "4e", 0.3062, 0.0873, 0.0559], ["S", "4e", 0.4253, 0.5795, 0.8423]]}}, "values": {"formation_energy_eV_per_atom": -0.079, "energy_above_hull_meV_per_atom": 273, "cohesive_energy_eV_per_atom": 5.23, "band_gap_eV": 2.08, "gap_is_direct": false, "least_direct_gap_eV": 2.21, "density_g_per_cm3": 1.67, "volume_Å3_per_atom": 11.05, "magnetic_order": "none", "covalent_groups_of_non_metals_per_formula_unit": {"C10H6O2S2": 1}, "dimensions_of_bonding": 0, "is_polar": false, "nearest_neighbours_Å": {"C–H": 1.08, "C–O": 1.23, "C–C": 1.38, "C–S": 1.7}, "neighbours": {"C1 and C2": "1 H at 1.08 Å and 2 C at 1.38 to 1.40 Å (C–C–C 112 to 113°)", "C3": "1 H at 1.08 Å, 1 C at 1.38 Å and 1 S at 1.70 Å (C–C–S 113°)", "C4": "2 C at 1.39 and 1.45 Å (124° apart) and 1 S at 1.73 Å", "C5": "1 O at 1.23 Å and 2 C at 1.45 and 1.53 Å", "H1, H2 and H3": "1 C at 1.08 Å", "O": "1 C at 1.23 Å", "S": "2 C at 1.70 and 1.73 Å (92° apart)"}, "lowest_mixture_of_other_formulas": [{"formula": "C", "share_of_atoms": 0.475}, {"formula": "H2O", "space_group": "R-3", "share_of_atoms": 0.3, "formation_energy_eV_per_atom": -1.067, "structure_is_from": "the Materials Project"}, {"formula": "CH4", "space_group": "I-43m", "share_of_atoms": 0.125, "formation_energy_eV_per_atom": -0.258, "structure_is_from": "the Materials Project"}, {"formula": "S", "share_of_atoms": 0.1}], "energy_above_that_mixture_meV_per_atom": 273}, "measured": ["Measured at 173 K: a = 7.274 Å, b = 4.758 Å, c = 13.719 Å and β = 96.94° (The Journal of Physical Chemistry C, 2013; COD 1511796). The relaxed volume is 6.2% smaller. In the measured cell, the relaxed fractional coordinates put every atom but H within 0.11 Å of its measured place, and every H within 0.30 Å. A measured place of H is often rough, above all where it was found with X-rays, which hardly see H and put it too near the atom that it is bonded to.", "Measured: volume 11.78 Å³/atom (173 K, diffraction)."], "notes_on_the_results": {"notes": ["DFT reaches this structure both by itself and after a learned potential has taken the relaxation's first steps. No distortion of lower symmetry was looked for, except any that an order of spins or orbitals brings, so the crystal may be unstable against one.", "Its volume ends 6% smaller than in the measured structure from which it began. The calculation leaves out thermal and zero-point expansion.", "The strongest bonds, judged by their lengths, form separate C₁₀H₆O₂S₂ groups, and the shortest contact between those is H–H at 2.28 Å. Between atoms other than H it is C–O at 3.31 Å.", "No moments survive from a start with parallel spins.", "The band gap is indirect, from a point near k = (0.47, 0.47, 0.01) to Γ. The least direct gap lies at a point near k = (0.19, 0.44, 0.01). Here k is in the reciprocal axes of the conventional cell."]}, "run_times": {"relaxation_and_ground_state": ["The learned potential PET-MAD, first guess at the structure, which DFT may not use (40 atoms): 26 s on 4 vCPUs (AMD EPYC).", "r²SCAN+rVV10 single point, 2 runs (40 atoms, 24 k-points, spin-polarised): 10 to 14 s each on 16 vCPUs (Intel Xeon).", "r²SCAN+rVV10 relaxation, 5 runs (40 atoms): from 10 s (24 k-points, 2 steps) to 24 s (24 k-points, 15 steps) on 16 vCPUs (Intel Xeon), summing to 78 s.", "r²SCAN+rVV10 single point with band energies, 3 runs (40 atoms, 24 k-points): from 9 s (bands at 24 k-points) to 18 s (bands at 69 k-points) on 16 vCPUs (Intel Xeon), summing to 42 s.", "Together these used 40 vCPU-minutes."]}}